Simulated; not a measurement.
{"material": "Gd₃Si₅ on GaN(0001)", "family": "contacts to nitride semiconductors", "design": {"semiconductor": "GaN", "face": "(0001)", "contact": "Gd3Si5"}, "name": "Gd₃Si₅ on GaN(0001)", "semiconductor": "GaN", "semiconductor_face": "(0001)", "contact": "Gd3Si5", "contact_structure": "AlB₂ type with ordered vacancies", "contact_space_group": "P-62m", "spin": "none, so any magnetic order is left out", "terminating_element": null, "segregated_element": null, "method": "Periodic cells of alternating semiconductor and contact, each with two interfaces and its own orientation of the contact, which takes the strain. The learned potential PET-MAD chose each cell's endings and arrangement. Our DFT code then relaxed all but the semiconductor's middle in r²SCAN (PAW, 480 eV). A barrier joins r²SCAN's Fermi level to the bulk's HSE06 band edges through the electrostatic potential in that middle, with spin–orbit coupling in the valence edge. It is the named face's, and the interface energy is the mean of that face's and the opposite one's. The interface energy is against the bulk semiconductor and the strained contact, whose strain energy is the learned potential's, at the chemical potentials given, which are in the middle of any range that is left free, and against the pure element for any added atoms. That with no reservoir has each cell at the potentials that favour it least, of those that the two crystals allow. A relaxation has settled once its forces are under 0.12 eV/Å and the next step promises under 0.03 eV, or once they are under 0.35 eV/Å and two steps have gained under 0.03 eV.", "check_against_measurements": {"summary": "This method failed its comparison with measurements on such contacts. Against published electron barriers of 13 contacts on GaN and AlN, it was 1.16 eV off (root mean square), though studies of n-type and p-type layers differ by more than that among themselves. Within one study, the difference between two contacts was 1.00 eV off, which is worse than the 0.42 eV of predicting none. AlGaN₂, BN, most compounds and interface energies are unchecked. That comparison came before the search was made to favour stoichiometric faces, and a rerun of most of its cases was still worse than predicting none. The calculated gaps of GaN and AlN are 3.15 and 5.61 eV, against a measured 3.43 (Liu et al., MRS Proceedings) and 6.02 (Physical Review B 82, 075208, 2010). So these values are this method's, and aren't known to be a real contact's.", "properties": {}}, "known_limit": "Where our DFT code holds a lanthanide's 4f shell in the core, it uses pslibrary's PAW files with an added f projector. That projector was set by agreement with VASP, so a repeat in VASP isn't wholly independent.", "notes": ["with one cell, the barrier is that of the arrangement found, and another search could give a different one", "on this polar face the barrier is rough, as the potential's slope in the semiconductor's middle is followed in a straight line to the face", "the 4f electrons of Gd are held in the core, as for a trivalent atom", "every interface is clean and at 0 K; the search lets the outer 3 to 4 Å of each crystal mix, which for a reactive metal can take up most or all of the contact, as that may be only 11 Å thick", "the search is short and can miss the lowest arrangement, and the barriers have no image lowering or band bending", "the k-mesh is shifted to leave out the zone's centre, so states at a band's very edge aren't sampled; a negative barrier means that the Fermi level lies in the band, and its size is rough", "VASP supplied the band edges' small steps from the k-mesh to the true extrema, and the spin–orbit shift", "the learned potential was given Y in place of Gd", "in choosing the cells, any more or less N than a stoichiometric face has was priced at whichever end of the semiconductor's range of chemical potentials favours it least", "the search could add or remove outer atoms, so the element that meets the contact needn't be the one that usually ends this face"], "caution": "Some of these results are doubtful; see the notes after them.", "electron_barrier_eV": 0.67, "hole_barrier_eV": 2.48, "hse06_band_gap_eV": 3.15, "interface_energy_J_per_m2": 0.34, "interface_energy_with_no_reservoir_J_per_m2": 1.9, "values_are": "means over the cells", "cells_without_a_result": 0, "barrier_standard_error_eV": 0.27, "barrier_standard_error_is": "from the 0.27 eV by which such a contact's cells usually scatter", "chemical_potentials_against_the_elements_eV": {"Ga": -0.65, "N": -0.65, "Gd": -0.98, "Si": -0.59}, "cells": [{"contact_face": "(0001)", "contact_strains_percent": [-4.8, -4.8], "area_angstrom2": 35.2, "formula": "Ga32Gd14N35Si15", "electron_barrier_eV": 0.67, "hole_barrier_eV": 2.48, "interface_energy_J_per_m2": 0.34, "rough_electron_barrier_at_the_opposite_face_eV": 0.53, "depth_of_the_deepest_atom_whose_bonding_differs_from_the_bulks_angstrom": 5.1, "k_mesh": [6, 6, 1], "largest_force_eV_per_angstrom": 0.1, "relaxation_settled": true, "thickest_mixed_layer_angstrom": 1.3, "contact_atoms": 29, "contact_atoms_over_3.6_angstrom_from_the_semiconductors": 20, "structure_from_the_learned_potential": {"lattice_angstrom": [[6.377, 0.0, 0.0], [-3.188, 5.523, 0.0], [-2.611, -1.058, 39.115]], "species": ["Si", "Si", "Si", "Si", "Si", "Gd", "Gd", "Gd", "N", "N", "N", "N", "Ga", "Ga", "Ga", "Ga", "N", "N", "N", "N", "Ga", "Ga", "Ga", "Ga", "N", "N", "N", "N", "Ga", "Ga", "Ga", "Ga", "N", "N", "N", "N", "Ga", "Ga", "Ga", "Ga", "N", "N", "N", "N", "Ga", "Ga", "Ga", "Ga", "N", "N", "N", "N", "Ga", "Ga", "Ga", "Ga", "N", "N", "N", "N", "Ga", "Ga", "Ga", "Ga", "Ga", "Ga", "Ga", "N", "N", "N", "Ga", "N", "Gd", "Gd", "N", "N", "N", "Gd", "Gd", "Gd", "Si", "Si", "Si", "Si", "Si", "Gd", "Gd", "Gd", "Si", "Si", "Si", "Si", "Si", "Gd", "Gd", "Gd"], "cartesian_positions_angstrom": [[1.605, 2.783, -14.853], [-1.586, 4.627, -14.784], [-0.768, 2.361, -14.769], [3.159, 0.946, -14.768], [2.422, 5.047, -14.773], [0.74, 0.965, -12.711], [0.461, 4.446, -12.722], [3.61, 2.948, -12.71], [1.599, 2.762, -10.933], [4.768, 2.77, -10.735], [0.008, 5.503, -10.736], [0.02, 0.013, -10.743], [-1.589, 4.605, -10.029], [1.654, 4.608, -10.03], [-0.029, 1.887, -10.027], [3.173, 1.79, -10.03], [1.606, 4.596, -8.115], [0.006, 1.852, -8.113], [3.181, 1.839, -8.115], [-1.591, 4.604, -8.105], [0.01, 0.006, -7.449], [0.004, 5.517, -7.45], [4.778, 2.767, -7.45], [1.598, 2.763, -7.44], [0.001, 0.003, -5.517], [4.782, 2.76, -5.517], [0.004, 5.522, -5.517], [1.596, 2.762, -5.512], [1.598, 4.604, -4.858], [3.19, 1.84, -4.858], [-1.592, 4.603, -4.861], [0.0, 1.843, -4.858], [1.594, 4.602, -2.917], [3.188, 1.841, -2.917], [-1.594, 4.602, -2.917], [0.0, 1.841, -2.917], [0.0, 0.0, -2.277], [4.783, 2.761, -2.277], [0.0, 5.522, -2.277], [1.594, 2.761, -2.277], [0.0, 0.0, -0.32], [4.783, 2.761, -0.32], [0.0, 5.522, -0.32], [1.594, 2.761, -0.32], [1.594, 4.602, 0.32], [3.188, 1.841, 0.32], [-1.594, 4.602, 0.32], [0.0, 1.841, 0.32], [1.594, 4.602, 2.277], [3.188, 1.841, 2.277], [-1.594, 4.602, 2.277], [0.0, 1.841, 2.277], [0.0, 0.0, 2.917], [4.783, 2.761, 2.917], [0.0, 5.522, 2.917], [1.594, 2.761, 2.917], [-0.037, 0.01, 4.873], [4.78, 2.773, 4.917], [-0.003, 5.514, 4.894], [1.642, 2.752, 4.856], [1.588, 4.571, 5.491], [3.211, 1.824, 5.524], [-1.643, 4.624, 5.565], [0.012, 1.853, 5.566], [-3.13, 5.133, 8.03], [-0.387, 5.142, 7.756], [1.126, 2.331, 7.703], [1.455, 4.366, 7.587], [3.037, 1.6, 7.644], [-0.149, 1.41, 9.162], [4.568, 2.295, 8.561], [-1.798, 4.116, 9.28], [0.164, -0.168, 10.979], [-0.104, 3.414, 10.912], [1.946, 3.801, 12.146], [-0.801, 1.742, 12.324], [2.026, -0.384, 12.312], [1.112, 1.768, 13.549], [4.228, -0.084, 13.424], [-2.126, 3.46, 13.563], [0.521, -0.119, 15.751], [-0.177, 3.942, 15.731], [3.033, 1.361, 15.742], [2.169, 3.586, 15.764], [-0.997, 1.71, 15.795], [-2.136, 3.466, 17.91], [1.059, 1.83, 17.911], [4.415, -0.116, 17.915], [-0.18, 3.966, 20.045], [-1.008, 1.725, 20.048], [2.177, 3.569, 20.046], [3.011, 1.327, 20.047], [0.518, -0.113, 20.046], [-2.132, 3.477, 22.188], [1.067, 1.824, 22.189], [4.411, -0.118, 22.189]]}, "structure_relaxed_in_r2scan": {"lattice_angstrom": [[6.377, 0.0, 0.0], [-3.188, 5.523, 0.0], [-2.701, -0.944, 39.371]], "species": ["Si", "Si", "Si", "Si", "Si", "Gd", "Gd", "Gd", "N", "N", "N", "N", "Ga", "Ga", "Ga", "Ga", "N", "N", "N", "N", "Ga", "Ga", "Ga", "Ga", "N", "N", "N", "N", "Ga", "Ga", "Ga", "Ga", "N", "N", "N", "N", "Ga", "Ga", "Ga", "Ga", "N", "N", "N", "N", "Ga", "Ga", "Ga", "Ga", "N", "N", "N", "N", "Ga", "Ga", "Ga", "Ga", "N", "N", "N", "N", "Ga", "Ga", "Ga", "Ga", "Ga", "Ga", "Ga", "N", "N", "N", "Ga", "N", "Gd", "Gd", "N", "N", "N", "Gd", "Gd", "Gd", "Si", "Si", "Si", "Si", "Si", "Gd", "Gd", "Gd", "Si", "Si", "Si", "Si", "Si", "Gd", "Gd", "Gd"], "cartesian_positions_angstrom": [[1.585, 2.759, -14.91], [-1.621, 4.62, -14.865], [-0.787, 2.359, -14.847], [3.134, 0.911, -14.841], [2.375, 5.018, -14.839], [0.721, 0.932, -12.786], [0.402, 4.404, -12.786], [3.577, 2.943, -12.782], [1.592, 2.762, -10.883], [4.761, 2.772, -10.716], [-0.001, 5.503, -10.712], [0.015, 0.015, -10.703], [-1.598, 4.604, -10.044], [1.634, 4.609, -10.054], [-0.029, 1.878, -10.049], [3.168, 1.802, -10.051], [1.601, 4.595, -8.102], [0.002, 1.852, -8.099], [3.178, 1.838, -8.101], [-1.594, 4.602, -8.084], [0.004, 0.005, -7.466], [0.001, 5.515, -7.466], [4.775, 2.764, -7.464], [1.594, 2.762, -7.452], [-0.003, 0.004, -5.51], [4.778, 2.761, -5.509], [-0.0, 5.523, -5.51], [1.592, 2.763, -5.503], [1.593, 4.605, -4.869], [3.186, 1.84, -4.869], [-1.597, 4.604, -4.873], [-0.005, 1.843, -4.869], [1.594, 4.602, -2.917], [3.188, 1.841, -2.917], [-1.594, 4.602, -2.917], [0.0, 1.841, -2.917], [0.0, 0.0, -2.277], [4.783, 2.761, -2.277], [0.0, 5.522, -2.277], [1.594, 2.761, -2.277], [0.0, 0.0, -0.32], [4.783, 2.761, -0.32], [0.0, 5.522, -0.32], [1.594, 2.761, -0.32], [1.594, 4.602, 0.32], [3.188, 1.841, 0.32], [-1.594, 4.602, 0.32], [0.0, 1.841, 0.32], [1.594, 4.602, 2.277], [3.188, 1.841, 2.277], [-1.594, 4.602, 2.277], [0.0, 1.841, 2.277], [0.0, 0.0, 2.917], [4.783, 2.761, 2.917], [0.0, 5.522, 2.917], [1.594, 2.761, 2.917], [-0.019, -0.021, 4.868], [4.781, 2.751, 4.915], [0.018, 5.541, 4.85], [1.616, 2.758, 4.855], [1.567, 4.582, 5.513], [3.184, 1.836, 5.542], [-1.595, 4.615, 5.561], [0.012, 1.818, 5.568], [-3.393, 5.454, 8.059], [-0.572, 5.189, 7.735], [1.022, 2.443, 7.756], [1.323, 4.445, 7.577], [2.91, 1.679, 7.643], [-0.358, 1.679, 9.174], [4.363, 2.537, 8.584], [-1.963, 4.401, 9.144], [0.02, 0.028, 11.055], [-0.193, 3.614, 10.992], [1.84, 3.965, 12.128], [-0.884, 1.894, 12.34], [1.916, -0.251, 12.328], [1.002, 1.899, 13.656], [4.165, 0.022, 13.57], [-2.241, 3.557, 13.65], [0.405, -0.011, 15.858], [-0.3, 4.064, 15.845], [2.892, 1.416, 15.87], [2.056, 3.67, 15.837], [-1.131, 1.817, 15.869], [-2.263, 3.547, 18.027], [0.936, 1.925, 18.028], [4.304, -0.019, 18.034], [-0.321, 4.09, 20.184], [-1.118, 1.828, 20.188], [2.047, 3.672, 20.188], [2.892, 1.422, 20.19], [0.406, -0.026, 20.182], [-2.268, 3.542, 22.353], [0.943, 1.919, 22.363], [4.304, -0.019, 22.362]]}}], "notes_on_the_results": {"notes": ["in cell 1 one or more of the contact's atoms have at least four N neighbours, as in their nitride, which the mixed layer's thickness can miss; the barrier is that of this reacted interface", "in cell 1 the two interfaces together hold much more N than the semiconductor's formula gives, as the search could add and remove atoms; a real contact with less N to draw on could have another barrier", "the search could add or remove atoms at the chemical potentials given, as if from a reservoir, and the interface energy includes what that gained; had the two crystals been their only source, with pure elements left over, the same cells would give 1.90 J/m², or less if those elements reacted in turn"]}, "run_times": ["structure search with the learned potential PET-MAD (96 atoms): 554 s on 16 vCPUs (AMD EPYC).", "r²SCAN relaxation in our DFT code (96 atoms): 390 s on 16 vCPUs (AMD EPYC).", "r²SCAN single point in our DFT code (96 atoms): 483 s on 16 vCPUs (AMD EPYC)."]}